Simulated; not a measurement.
{"material": "HfNi₂Si₂ on 6H-SiC(000-1)", "family": "contacts to silicon carbide", "design": {"semiconductor": "6H-SiC", "face": "(000-1)", "contact": "HfNi2Si2"}, "name": "HfNi₂Si₂ on 6H-SiC(000-1)", "semiconductor": "6H-SiC", "semiconductor_face": "(000-1)", "contact": "HfNi2Si2", "contact_structure": "relaxed from COD 1539240", "contact_space_group": "I4/mmm", "spin": "none, so any magnetic order is left out", "terminating_element": null, "segregated_element": null, "method": "Periodic cells of alternating semiconductor and contact, each with two interfaces and its own orientation of the contact, which takes the strain. The learned potential PET-MAD chose each cell's endings and arrangement. Our DFT code then relaxed all but the semiconductor's middle in r²SCAN (PAW, 480 eV). A barrier joins r²SCAN's Fermi level to the bulk's HSE06 band edges through the electrostatic potential in that middle, with spin–orbit coupling in the valence edge. It is the named face's, and the interface energy is the mean of that face's and the opposite one's. The interface energy is against the bulk semiconductor and the strained contact, whose strain energy is the learned potential's, at the chemical potentials given, which are in the middle of any range that is left free, and against the pure element for any added atoms. That with no reservoir has each cell at the potentials that favour it least, of those that the two crystals allow. A relaxation has settled once its forces are under 0.12 eV/Å and the next step promises under 0.03 eV, or once they are under 0.35 eV/Å and two steps have gained under 0.03 eV.", "check_against_measurements": {"summary": "This method failed its comparison with measurements on such contacts. Against 8 published barriers of cleanly laid or reacted contacts on bare 6H-SiC, it was 0.39 eV off (root mean square), and 0.18 eV too high on average. Seven more, on oxygen-covered 3C-SiC, were 0.71 eV too low. Over all 15, the difference between two contacts was 0.51 eV off, which is worse than the 0.41 eV of predicting none, and had the right sign in only 12 of 23 pairs that differ by 0.2 eV or more. Most compounds, and interface energies, are unchecked. The calculated gaps are 0.11 to 0.14 eV under the measured ones in Hara's thesis (Kyoto University). So these values are this method's, and aren't known to be a real contact's.", "properties": {}}, "notes": ["with one cell, the barrier is that of the arrangement found, and another search could give a different one", "on this polar face the barrier is rough, as the potential's slope in the semiconductor's middle is followed in a straight line to the face", "every interface is clean and at 0 K; the search lets the outer 3 to 4 Å of each crystal mix, which for a reactive metal can take up most or all of the contact, as that may be only 11 Å thick", "the search is short and can miss the lowest arrangement, and the barriers have no image lowering or band bending", "the k-mesh is shifted to leave out the zone's centre, so states at a band's very edge aren't sampled; a negative barrier means that the Fermi level lies in the band, and its size is rough", "VASP supplied the band edges' small steps from the k-mesh to the true extrema, and the spin–orbit shift", "the search could add or remove outer atoms, so the element that meets the contact needn't be the one that usually ends this face"], "electron_barrier_eV": 1.74, "hole_barrier_eV": 1.17, "hse06_band_gap_eV": 2.91, "interface_energy_J_per_m2": 1.36, "interface_energy_with_no_reservoir_J_per_m2": 1.88, "values_are": "means over the cells", "cells_without_a_result": 0, "barrier_standard_error_eV": 0.27, "barrier_standard_error_is": "from the 0.27 eV by which such a contact's cells usually scatter", "chemical_potentials_against_the_elements_eV": {"Si": -0.36, "C": -0.36, "Hf": -1.58, "Ni": -0.79}, "cells": [{"contact_face": "(110)", "contact_strains_percent": [1.2, -4.1], "area_angstrom2": 24.6, "formula": "C27Hf6Ni10Si39", "electron_barrier_eV": 1.74, "hole_barrier_eV": 1.17, "interface_energy_J_per_m2": 1.36, "rough_electron_barrier_at_the_opposite_face_eV": 1.71, "k_mesh": [6, 6, 1], "largest_force_eV_per_angstrom": 0.075, "relaxation_settled": true, "thickest_mixed_layer_angstrom": 0.0, "contact_atoms": 28, "contact_atoms_over_3.6_angstrom_from_the_semiconductors": 22, "structure_from_the_learned_potential": {"lattice_angstrom": [[4.615, 2.664, 0.0], [-4.615, 2.664, 0.0], [2.329, 0.416, 38.822]], "species": ["Si", "Si", "Hf", "Ni", "Ni", "Hf", "Si", "Si", "Si", "Si", "Si", "C", "C", "C", "Si", "Si", "Si", "C", "C", "C", "Si", "Si", "Si", "C", "C", "C", "Si", "Si", "Si", "C", "C", "C", "Si", "Si", "Si", "C", "C", "C", "Si", "Si", "Si", "C", "C", "C", "Si", "Si", "Si", "C", "C", "C", "Si", "Si", "Si", "C", "C", "C", "Si", "Si", "Si", "C", "C", "C", "Si", "Si", "Hf", "Ni", "Ni", "Hf", "Si", "Si", "Ni", "Ni", "Si", "Hf", "Si", "Ni", "Ni", "Si", "Hf", "Si", "Ni", "Ni"], "cartesian_positions_angstrom": [[-0.591, 0.798, -15.683], [0.552, 2.778, -15.683], [-2.33, 3.12, -15.621], [2.289, 3.129, -14.257], [-0.027, 4.447, -14.255], [-0.022, 1.79, -13.244], [-2.939, 2.076, -12.77], [-1.73, 4.177, -12.768], [0.005, 1.775, -10.446], [3.065, 1.773, -10.39], [-3.078, 1.792, -10.39], [0.001, 3.559, -9.774], [3.074, 3.552, -9.774], [1.533, 0.893, -9.742], [0.002, 3.555, -7.881], [3.078, 3.554, -7.881], [-3.078, 3.556, -7.867], [-1.535, 2.665, -7.25], [-0.002, 5.33, -7.248], [1.538, 2.669, -7.248], [-1.536, 2.665, -5.355], [-0.0, 0.0, -5.354], [1.539, 2.667, -5.354], [1.539, 0.889, -4.721], [-1.538, 0.889, -4.719], [0.0, 3.553, -4.719], [1.538, 0.888, -2.831], [-1.538, 0.888, -2.831], [0.0, 3.553, -2.831], [0.0, 1.776, -2.204], [1.538, 4.441, -2.204], [-1.538, 4.441, -2.204], [0.0, 1.776, -0.317], [1.538, 4.441, -0.317], [-1.538, 4.441, -0.317], [-1.538, 2.664, 0.307], [0.0, 0.0, 0.307], [1.538, 2.664, 0.307], [-1.538, 2.664, 2.2], [0.0, 0.0, 2.2], [1.538, 2.664, 2.2], [0.0, 1.776, 2.831], [1.538, 4.441, 2.831], [-1.538, 4.441, 2.831], [0.001, 1.775, 4.722], [1.538, 4.438, 4.722], [-1.538, 4.439, 4.721], [1.539, 0.884, 5.347], [-1.537, 0.886, 5.347], [-0.001, 3.551, 5.348], [-3.076, 3.547, 7.24], [-1.536, 0.885, 7.239], [-0.003, 3.551, 7.241], [1.536, 2.662, 7.848], [-1.539, 2.658, 7.868], [0.002, -0.003, 7.868], [1.515, 2.673, 9.738], [-1.525, 2.667, 9.774], [0.002, 5.31, 9.775], [3.068, 3.54, 10.366], [1.541, 0.895, 10.368], [0.0, 3.548, 10.39], [2.924, 3.256, 12.245], [1.717, 1.166, 12.247], [0.01, 3.542, 12.626], [0.01, 0.881, 13.688], [-2.301, 2.209, 13.687], [2.308, 2.211, 15.162], [0.576, 4.534, 15.131], [-0.568, 2.553, 15.132], [-2.304, 2.211, 16.455], [0.002, 0.877, 16.455], [2.874, 3.188, 17.803], [0.001, 3.54, 17.816], [1.744, 1.23, 17.805], [0.002, 0.875, 19.144], [-2.306, 2.207, 19.145], [0.564, 4.516, 20.486], [2.308, 2.206, 20.467], [-0.562, 2.562, 20.488], [-2.306, 2.205, 21.822], [0.001, 0.873, 21.823]]}, "structure_relaxed_in_r2scan": {"lattice_angstrom": [[4.615, 2.664, 0.0], [-4.615, 2.664, 0.0], [2.331, 0.422, 38.845]], "species": ["Si", "Si", "Hf", "Ni", "Ni", "Hf", "Si", "Si", "Si", "Si", "Si", "C", "C", "C", "Si", "Si", "Si", "C", "C", "C", "Si", "Si", "Si", "C", "C", "C", "Si", "Si", "Si", "C", "C", "C", "Si", "Si", "Si", "C", "C", "C", "Si", "Si", "Si", "C", "C", "C", "Si", "Si", "Si", "C", "C", "C", "Si", "Si", "Si", "C", "C", "C", "Si", "Si", "Si", "C", "C", "C", "Si", "Si", "Hf", "Ni", "Ni", "Hf", "Si", "Si", "Ni", "Ni", "Si", "Hf", "Si", "Ni", "Ni", "Si", "Hf", "Si", "Ni", "Ni"], "cartesian_positions_angstrom": [[-0.599, 0.794, -15.678], [0.555, 2.783, -15.678], [-2.333, 3.124, -15.584], [2.283, 3.137, -14.244], [-0.036, 4.447, -14.247], [-0.028, 1.792, -13.226], [-2.949, 2.09, -12.763], [-1.746, 4.173, -12.764], [0.011, 1.772, -10.462], [3.064, 1.768, -10.366], [-3.074, 1.793, -10.367], [0.003, 3.559, -9.776], [3.074, 3.55, -9.776], [1.54, 0.889, -9.734], [0.003, 3.554, -7.875], [3.079, 3.552, -7.875], [-3.076, 3.554, -7.86], [-1.533, 2.663, -7.248], [-0.001, 5.328, -7.246], [1.54, 2.668, -7.246], [-1.535, 2.664, -5.352], [-0.001, 0.0, -5.351], [1.539, 2.666, -5.351], [1.539, 0.888, -4.722], [-1.538, 0.889, -4.72], [0.001, 3.553, -4.72], [1.538, 0.888, -2.831], [-1.538, 0.888, -2.831], [0.0, 3.553, -2.831], [0.0, 1.776, -2.204], [1.538, 4.441, -2.204], [-1.538, 4.441, -2.204], [0.0, 1.776, -0.317], [1.538, 4.441, -0.317], [-1.538, 4.441, -0.317], [-1.538, 2.664, 0.307], [0.0, 0.0, 0.307], [1.538, 2.664, 0.307], [-1.538, 2.664, 2.2], [0.0, 0.0, 2.2], [1.538, 2.664, 2.2], [0.0, 1.776, 2.831], [1.538, 4.441, 2.831], [-1.538, 4.441, 2.831], [0.0, 1.776, 4.718], [1.538, 4.44, 4.718], [-1.538, 4.44, 4.718], [1.539, 0.886, 5.346], [-1.537, 0.887, 5.346], [-0.001, 3.552, 5.345], [-3.076, 3.548, 7.233], [-1.536, 0.888, 7.233], [-0.002, 3.552, 7.231], [1.537, 2.663, 7.844], [-1.537, 2.661, 7.866], [0.002, -0.001, 7.866], [1.518, 2.674, 9.727], [-1.525, 2.67, 9.768], [-0.0, 5.312, 9.768], [3.067, 3.545, 10.363], [1.538, 0.896, 10.362], [0.003, 3.549, 10.405], [2.925, 3.283, 12.232], [1.694, 1.148, 12.232], [0.003, 3.546, 12.633], [0.004, 0.881, 13.696], [-2.304, 2.214, 13.689], [2.31, 2.213, 15.121], [0.581, 4.534, 15.134], [-0.573, 2.555, 15.134], [-2.303, 2.212, 16.455], [0.002, 0.879, 16.442], [2.883, 3.194, 17.804], [0.004, 3.543, 17.832], [1.736, 1.228, 17.804], [0.002, 0.878, 19.16], [-2.306, 2.21, 19.149], [0.572, 4.524, 20.504], [2.31, 2.21, 20.457], [-0.568, 2.561, 20.504], [-2.306, 2.211, 21.852], [0.001, 0.878, 21.844]]}}], "notes_on_the_results": {"notes": ["the search could add or remove atoms at the chemical potentials given, as if from a reservoir, and the interface energy includes what that gained; had the two crystals been their only source, with pure elements left over, the same cells would give 1.88 J/m², or less if those elements reacted in turn"]}, "run_times": ["structure search with the learned potential PET-MAD, 2 runs (82 to 132 atoms): 431 to 772 s each on 16 vCPUs (AMD EPYC).", "r²SCAN relaxation in our DFT code (82 atoms): 72 s on 16 vCPUs (AMD EPYC).", "r²SCAN single point in our DFT code (82 atoms): 229 s on 16 vCPUs (AMD EPYC)."]}